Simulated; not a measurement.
{"formula": "Tl2PdBr3Cl", "space_group": "Amm2", "property": "electric field gradients and quadrupole couplings", "method": {"name": "r²SCAN+rVV10", "program": "dft", "known_error": "In our tests on 74 crystals, 83 quadrupole couplings of various elements lay typically 10% from the measured ones, and within 25% four times in five, though small ones can be far off."}, "notes": ["The gradients are for atoms at rest. Vzz is the tensor's principal value of largest size. A coupling is the size of eQVzz/h, for the isotope's tabulated quadrupole moment Q (Stone, IAEA, INDC(NDS)-0833, 2021). A site's number counts its element's sites in the structure's order.", "Spin–orbit coupling is left out, which can move the gradients at and beside Tl. In our tests it moved some heavy elements' by next to nothing, and Bi's in Bi₂Se₃ by over half.", "We haven't compared a gradient at Tl with measurement, so the known error doesn't cover it."], "caution": "Some of these results are doubtful; see the notes after them.", "structure": {"cell": {"a": 4.228, "b": 10.113, "c": 10.563}, "sites": [["Tl", "4d", 0, 0.2413, 0], ["Pd", "2b", 0.5, 0, 0.2501], ["Br", "2b", 0.5, 0, 0.4808], ["Br", "4e", 0.5, 0.2428, 0.2498], ["Cl", "2b", 0.5, 0, 0.0296]], "relaxed_in": "r²SCAN+rVV10", "starting_structure": "a calculated one from the Open Quantum Materials Database"}, "values": {"sites": {"Tl": {"Vzz_1e21_V_per_m2": -3.13, "asymmetry": 0.95}, "Pd": {"Vzz_1e21_V_per_m2": null}, "Br1": {"Vzz_1e21_V_per_m2": 34.3, "asymmetry": 0.08, "isotope": "79Br", "quadrupole_coupling_size_MHz": 256, "highest_NQR_line_MHz": 128}, "Br2": {"Vzz_1e21_V_per_m2": 33.3, "asymmetry": 0.07, "isotope": "79Br", "quadrupole_coupling_size_MHz": 249, "highest_NQR_line_MHz": 125}, "Cl": {"Vzz_1e21_V_per_m2": 15.0, "asymmetry": 0.15, "Vzz_axis": "along c (towards a neighbouring Pd)", "isotope": "35Cl", "quadrupole_coupling_size_MHz": 29.6, "highest_NQR_line_MHz": 14.8}}}, "ground_state": {"method": "r²SCAN+rVV10", "program": "dft", "energy_above_hull_meV_per_atom": 11, "magnetic_order": "none"}, "notes_on_the_results": {"notes": ["In 10²¹ V/m², Vzz comes out as −18.6 (asymmetry 0.00) at Pd. That isn't given as a value, since it's what is left of large parts that cancel, on which our codes have disagreed.", "By Löwdin's projections, Cl's p orbital along the axis of Vzz holds 1.66 electrons, and the two across it 1.86 each on average. These counts move charge from anions to cations, so they compare only between sites with like neighbours, and to about 0.03 electron. In our tests such counts followed large changes of a gradient, but not always those of about 10%.", "Where the asymmetry is near 1, Vzz's sign and axis say little.", "The remaining notes are on the crystal's structure and ground state.", "In our tests on compounds of Rh, Ir, Pd, Pt or Au with oxygen or a halogen, so narrow a gap in r²SCAN+rVV10 was typically 45 to 65% narrower than HSE06's, which may itself be too wide."]}, "run_times": {"this_property": ["r²SCAN+rVV10 single point with electric field gradients (7 atoms, 168 k-points): 26 s on 4 vCPUs (Intel Xeon).", "r²SCAN+rVV10 single point (7 atoms, 168 k-points): 34 s on 4 vCPUs (Intel Xeon).", "Together these used 4.0 vCPU-minutes."]}}